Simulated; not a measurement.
{"formula": "Y4Zr3O12", "space_group": "P-1", "property": "barrier to an ion's migration", "of": {"ion": "O", "charge": -2, "mechanism": "vacancy", "path": "the easiest that leads in all three directions"}, "method": {"name": "r²SCAN in a supercell, on paths from nudged elastic bands in the learned potential PET-MAD", "program": "The DFT code, with UPET 0.3.1 and ASE 3.30 for the paths", "known_error": "For doubly charged ions in crystals without moments we have compared only four barriers with measurements, which plain r²SCAN missed by 0.1 to 0.3 eV, three of them too low."}, "notes": ["The barrier is the least energy, above the lowest form of one isolated vacancy, at which the hops that were found join into one network in three directions. The energy to make the vacancy, its binding to other defects, and zero-point motion are left out.", "The supercell has 76 atoms and repeats every 9.1 Å, with the crystal's lattice held. The vacancy is made by removing O²⁻, against a uniform background charge, so no polaron goes with it.", "The potential's own figures come from structures that the learned potential PET-MAD relaxed and DFT didn't. The potential was trained on r²SCAN, and has no notion of charge.", "An element's sites are numbered in the order in which the structure lists them.", "The search follows a limited number of forms and hops, and can miss a lower path.", "Fixed settings of the search for hops, unless a run says otherwise: BFGS relaxes the defect's forms to 0.015 eV/Å or for 150 steps, whichever comes first. Each hop is first relaxed halfway along, in up to 5 of the roomiest ways past the atoms in between. Only hops that may bear on a barrier, and a few more, get a band, by one of those ways. Another way gets one only if its middle lies below that band's top, so a lower way can be missed. A band starts with 5 to 9 images between its ends, and has springs of 1 eV/Å² and the improved tangent. FIRE moves it to 0.3 eV/Å or for 25 steps, and then, with its top image climbing and looser limits for the others, to 0.04 eV/Å or for 80 steps. A band that passes a resting place is split there. A top image that hasn't settled is then moved on its own, by BFGS. A hop is given up if its ends relax to other places, if over 0.12 eV/Å is left on its top image, or if an atom jumps over 2.2 Å between images. In a larger cell BFGS relaxes each form and saddle to 0.01 eV/Å or for 110 steps, with a saddle kept from moving along its unstable mode, or along its band if none is found. It counts as lost there if its fastest atom's distance to one of its 4 nearest neighbours changes by over 0.3 Å. Any band still running 120 minutes into the search is stopped, and so is any relaxation at 180 minutes.", "Fixed settings of the denser bands in PET-MAD: up to 12 hops that still have no saddle, and may decide the easiest path or the barrier that was asked for, get such bands from two starts, and keep the lower. Those have 7 to 35 images between their ends, whatever number the run has set, and springs of 5 eV/Å². FIRE moves them whole for up to 250 steps, and only then do their top images climb, by BFGS. They are given up 220 minutes into the search, and in this potential the search's other two limits on time are 180 minutes longer than usual.", "Fixed settings of DFT's correction of a hop: it takes up to 10 quasi-Newton steps, which start from the potential's force constants and move no atom over 0.2 Å. They end once the next is predicted to change the energy by under 0.02 eV, or 0.06 after the last that is allowed, and that change is added. A saddle whose first forces reach 0.15 eV/Å (rms) is also tested by a step off it, if any step is left.", "The remaining notes are on the crystal's structure and ground state.", "The gap in r²SCAN is typically 20 to 30% too narrow, by our tests."], "caution": "Some of these results are doubtful; see the notes after them.", "values": {"barrier_in_all_three_directions_eV": 1.12, "hops_calculated_in_DFT": [{"between": "O1 and O4", "length_Å": 3.12, "saddle_above_the_lowest_form_eV": 0.66}, {"between": "O1 and O4", "length_Å": 2.75, "saddle_above_the_lowest_form_eV": 0.83}, {"between": "O3 and O3", "length_Å": 2.6, "saddle_above_the_lowest_form_eV": 0.84}, {"between": "O3 and O2", "length_Å": 2.78, "saddle_above_the_lowest_form_eV": 0.94}, {"between": "O3 and O1", "length_Å": 2.72, "saddle_above_the_lowest_form_eV": 0.96}, {"between": "O1 and O2", "length_Å": 3.18, "saddle_above_the_lowest_form_eV": 1.03}, {"between": "O5 and O4", "length_Å": 3.33, "saddle_above_the_lowest_form_eV": 1.12}, {"between": "O4 and O4", "length_Å": 2.68, "saddle_above_the_lowest_form_eV": 1.26}, {"between": "O5 and O5", "length_Å": 2.8, "saddle_above_the_lowest_form_eV": 1.42}, {"between": "O3 and O5", "length_Å": 3.43, "saddle_above_the_lowest_form_eV": 1.58}], "energy_above_the_lowest_form_eV": {"O3": 0.0, "O5": 0.06, "O1": 0.08, "O4": 0.34}, "neighbours_of_the_moving_ion": {"at_the_limiting_saddle": "2 Y at 2.11 to 2.26 Å, 1 more Y at 2.62 Å and 1 Zr at 2.77 Å", "nearest_other_atom_there": "O at 2.63 Å", "nearest_Y_there_had_they_not_moved": "2.04 to 2.30 Å", "nearest_Y_when_it_is_on_its_lattice_site": "3 at 2.26 to 2.44 Å"}, "by_the_learned_potential_alone": {"barrier_in_all_three_directions_without_size_correction_eV": 1.22, "energies_along_the_limiting_hop_without_size_correction_eV": [0.0, 0.39, 0.81, 0.93, 0.85, 1.01, 1.22, 0.86, 0.38], "limiting_hop_bows_by_Å": 0.9}}, "structure": {"cell": {"a": 6.318, "b": 6.37, "c": 6.552, "alpha": 99.88, "beta": 98.48, "gamma": 99.61}, "sites": [["Y", "2i", 0.3027, 0.1345, 0.6097], ["Y", "2i", 0.3871, 0.6996, 0.8659], ["Zr", "1a", 0, 0, 0], ["Zr", "2i", 0.1518, 0.6025, 0.3301], ["O", "2i", 0.0224, 0.6788, 0.8823], ["O", "2i", 0.0787, 0.9126, 0.3046], ["O", "2i", 0.1716, 0.4303, 0.5746], ["O", "2i", 0.3138, 0.0662, 0.9406], ["O", "2i", 0.4114, 0.8115, 0.5657], ["O", "2i", 0.4137, 0.5837, 0.1795]], "relaxed_in": "r²SCAN", "starting_structure": "a calculated one from the Materials Project"}, "ground_state": {"method": "r²SCAN", "program": "dft", "energy_above_hull_meV_per_atom": 0, "magnetic_order": "none"}, "notes_on_the_results": {"notes": ["As the potential relaxes it in this supercell, without DFT, the vacancy is lowest at O5. It is 0.02 eV higher at O3, 0.16 eV higher at O1, 0.38 eV higher at O4 and 0.59 eV higher at O6.", "The path also needs 3 other kinds of hop, with lower saddles, which this calculation left to the potential.", "The barrier isn't corrected for the strain between the defect and its periodic copies, which is often worth 0.1 eV. The potential's correction, from a cell of 304 atoms (16.0 Å), wasn't applied, since the potential misses r²SCAN's energy for a form or saddle here by over 0.2 eV. With the larger cell's energies, the potential's own barrier would go from 1.22 to 1.27 eV. No elastic band was run there, and its forms and saddles were only relaxed again, so one of them may have turned into another. By a sum over point charges, the charge's interaction with its copies makes the barrier too high by about 0.7 eV divided by the static permittivity, which wasn't calculated.", "In the potential, and before any correction for the cell's size, the limiting hop has a resting place on the way, 0.37 eV below the saddle.", "On the potential's vacancy and saddle, r²SCAN found forces of 0.09 eV/Å (rms). Relaxing them in r²SCAN moved atoms by up to 0.14 Å. That took 1 step for the vacancy and 1 step for the saddle.", "Of 40 candidate hops, the potential has a finished band for 21. With no correction for the cell's size, it has the limiting hop's top at 1.22 eV. The lowest hops that this calculation left to the potential are one from O3 to O1, of 2.98 Å, with its top at 0.66 eV; one from O3 to O5, of 2.65 Å, at 0.67 eV; one from O1 to O1, of 2.96 Å, at 0.67 eV. Those with no finished band include one from O3 to O6, of 3.40 Å, whose roughly relaxed middle lies at 1.47 eV.", "The easiest path, which crosses the crystal along b, takes 0.83 eV, by a calculation that rests partly on structures which only the potential relaxed.", "In the supercell the potential has 0.98 eV for the saddle that limits its own easiest path, and on the same structures, with no atom moved, a second potential, PET-OMat, has 1.00 eV."]}, "run_times": {"this_property": ["The learned potential PET-MAD, relaxations and nudged elastic bands for a vacancy's hops, then single points of the smaller cell in PET-OMat (75 atoms, at least 21 paths, minima and saddles relaxed again with 303 atoms): 31 min on 16 vCPUs (AMD EPYC).", "The learned potential PET-MAD, finite-difference Hessian to precondition DFT's steps, 14 runs (75 atoms): 62 s to 1.8 min each on 4 vCPUs (AMD EPYC), summing to 20 min.", "r²SCAN single point, 28 runs (75 atoms, 1 k-point, charged cell): 15 to 23 s each on 4 vCPUs (AMD EPYC), summing to 8.8 min.", "Together these used 10 vCPU-hours."]}}